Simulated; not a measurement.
{"formula": "Sr5In3", "space_group": "I4/mcm", "property": "plasma frequency and Fermi velocity", "method": {"name": "r²SCAN", "program": "The DFT code and BoltzTraP2 26.3.1", "known_error": "In our tests on 28 metals, its plasma frequencies missed the measured ones by 13% in the median and were mostly too high, most of all in the magnets Fe and FeSn, at 1.7 and 2.6 times the measured."}, "notes": ["BoltzTraP2 interpolated the bands from 288 irreducible k-points. The sums over the Fermi surface are at 300 K, without spin–orbit coupling. The plasma frequency is Drude's, unscreened. All electrons are taken to have one mean free path λ, which isn't calculated. Correlations that make electrons heavier are left out.", "These are the figures of the magnetic order that is given, and can change much with that order."], "caution": "The crystal's structure or ground state is in some doubt; see the notes after the results.", "values": {"plasma_frequency_eV": 1.78, "rms_fermi_velocity_1e5_m_per_s": 2.64, "resistivity_times_mean_free_path_1e-16_ohm_m2": 43.6, "lowest_plasma_frequency_eV": 1.74, "highest_plasma_frequency_eV": 1.85, "resistivity_times_mean_free_path_along_best_axis_1e-16_ohm_m2": 40.4, "resistivity_times_mean_free_path_along_worst_axis_1e-16_ohm_m2": 45.4, "spin_polarisation_of_current_percent": 23}, "structure": {"cell": {"a": 8.778, "c": 16.511}, "sites": [["Sr", "4c", 0, 0, 0], ["Sr", "16l", 0.1772, 0.6772, 0.1446], ["In", "4a", 0, 0, 0.25], ["In", "8h", 0.3865, 0.8865, 0]], "relaxed_in": "r²SCAN", "starting_structure": "a measured one from the Crystallography Open Database"}, "ground_state": {"method": "r²SCAN", "program": "dft", "energy_above_hull_meV_per_atom": 9, "magnetic_order": "ferromagnetic"}, "notes_on_the_results": {"notes": ["The plasma frequency is 1.74 eV in the ab plane and 1.85 along c, with a root mean square of 1.78.", "The resistivity times λ is 45.4 × 10⁻¹⁶ Ω m² in the ab plane and 40.4 along c, with a harmonic mean of 43.6.", "The mean plasma frequency is 1.39 eV for the majority spin and 1.10 eV for the minority spin, which add in squares. In these sums the two spins have 0.44 and 0.25 states per eV and atom, with root-mean-square velocities of 2.59 and 2.71 × 10⁵ m/s. With one relaxation time, the current's spin polarisation is 23%, in favour of the majority spin.", "The remaining notes are on the crystal's structure and ground state.", "DFT often gives a metal weak moments that the real one lacks, so this one's may not be real."]}, "run_times": {"this_property": ["r²SCAN single point with band energies, 7 runs (16 atoms, 147 k-points, spin-polarised): from 28 s (bands at 20 k-points) to 92 s (bands at 320 k-points) on 16 vCPUs (AMD EPYC), summing to 8.1 min.", "BoltzTraP2, band interpolation and Boltzmann transport, 4 runs (16 atoms, 21 bands): from 3 s (46 irreducible k-points) to 5 s (288 irreducible k-points) on 4 vCPUs (AMD EPYC), summing to 17 s.", "Together these used 2.2 vCPU-hours."]}}